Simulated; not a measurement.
{"step": "cyclo[CCH(O)CH2CH2CCHCH2CH]* → CCHCH2CHCCH2CH2CHO*", "face": "Ru(0001)", "about": "Part of a network of reactions for the thermal atomic layer deposition of Ru on itself. The slab was cut from the crystal at rev-vdW-DF2's lattice (a = 2.711, c = 4.276 Å), and is 6.4 Å thick, with its lowest 50% of atoms held. In rev-vdW-DF2's tests of this slab with Cl, CO and an adatom, a finer k-mesh than the energies' moved an energy of adsorption by up to 0.01 eV (0.5%), a wider cell (where the site was the same) by 0.01 eV (0.6%), and more held layers by 0.07 eV (3.3%), where the percentages are of those energies' mean size.", "method": "Plane-wave PAW DFT in our DFT code. rev-vdW-DF2 made the structures and vibrations, from starts that learned potentials proposed, and r²SCAN+rVV10, optB88-vdW and RPBE are single points on those structures. optB88-vdW is close kin to rev-vdW-DF2, so their agreement shows little, and RPBE has no dispersion, so it binds large fragments too weakly. A star marks what is adsorbed. Each fragment is alone in its cell on a clean face, where a film that grows is crowded and rough. Energies are electronic, with no zero-point energy unless they say so. The slab is Ru64, with its lowest 32 atoms held, in a cell of 1.02 nm² by 25 Å, with a dipole correction. Its k-mesh is 2×2 shifted for structures and 3×3 shifted for energies, which are extrapolated from a Gaussian smearing of 0.2 eV. Each energy had a search for lower electronic states. rev-vdW-DF2's also tested for a magnet, and the other methods have spin only where it found one. Wavenumbers are with the slab held still, so by the reduced mass the stretch of a bond to one of its atoms is too low, by up to about half where that atom is much the lighter. Reactants and products are each at their lowest found, and apart, from runs that aren't among those timed here. Atoms count as bonded within 1.22 times the sum of their covalent radii plus 0.1 Å, and hollows of different stacking aren't told apart.", "search": "The learned potential PET-MAD began 18 scans and 40 guesses with the bonds half made, and refined the lowest, which it also tried at 24 other places. Another learned potential climbed from 32 copies of the lowest tops. DFT tried 2 of the lowest paths, and a lower one may exist. Moves between sites and conformers are taken to be faster than the step. One calculator jumped between all these structures, which is the likely cause of any warning on its trajectory's energy.", "known_errors": ["Against 15 barriers of small molecules on Ru, Rh, Ir and NiAl, derived from measurements (three are those of functionals that match molecular beams, one of them RPBE), the mean absolute error was 0.41 eV (46% of the mean size) in rev-vdW-DF2, 0.50 (55%) in r²SCAN+rVV10, 0.35 (39%) in optB88-vdW and 0.16 (18%) in RPBE. On average rev-vdW-DF2 put the 7 from the gas 0.56 eV (77%) too low, the 5 splittings on the surface 0.29 eV (31%) too low and the 3 recombinations 0.28 eV (22%) too high. In rev-vdW-DF2, 29 differences between them of over 0.2 eV (0.87 on average) were 58% off, and 86% had the right sign. So rev-vdW-DF2 missed our pass mark (0.2 eV and 25%, with differences under 50% off and 85% right in sign). RPBE met it. Trends between faces are barely tested. No measured case had a halogen, a precursor or a large ligand, or was on Mo or a silicide.", "A random 162 steps were searched again on PET-MAD alone, about three times as hard and from another seed. In rev-vdW-DF2 its top was over 0.1 eV lower (about 14% of a typical barrier) in 24, and that much higher in 11. Only 10 of the lower ones were converged saddles that lead to the products, and those were at most 0.5 eV lower.", "As a test of the program alone, VASP made r²SCAN+rVV10 single points on the same structures for 1099 steps of smaller fragments without spin. Its barriers differed from our DFT code's by a mean 0.004 eV (0.6% of their mean size), and by at most 0.03."], "outcome": "The top is a saddle that was converged on DFT's forces, with a negative curvature along its mode. DFT relaxations from its two sides gave the structures before and after it. Those could stop at 0.05 eV/Å, so either may be a shelf and no true minimum.", "top_above_the_reactants_eV": {"rev-vdW-DF2": 0.48, "r²SCAN+rVV10": 0.42, "optB88-vdW": 0.48, "RPBE": 0.45, "range": "0.06 eV, 13% of their mean size (0.06 eV without RPBE)"}, "reaction_energy_eV": {"rev-vdW-DF2": -0.59, "r²SCAN+rVV10": -0.8, "optB88-vdW": -0.46, "RPBE": -0.53, "range": "0.34 eV, 57% of their mean size (0.34 eV without RPBE)", "signs": "agree"}, "rates": {"about": "By transition-state theory, at kT/h over the highest in free energy of the top and the two sides, with no tunnelling, diffusion or count of equivalent paths. Where two fragments meet, a constant is per site, and is to be multiplied by both coverages. The adsorbate's atoms vibrate harmonically on a rigid slab, with imaginary modes and those under 50 cm⁻¹ raised to that, which understates the entropy of what is loosely bound.", "°C": [200, 300, 400], "forward": {"rev-vdW-DF2_zero_point_change_to_the_top_eV": -0.05, "rev-vdW-DF2_prefactor_over_the_top_at_300_°C_per_s": "1.7e+13", "log10_rate_constant_per_s": {"rev-vdW-DF2": [8.6, 9.5, 10.1], "r²SCAN+rVV10": [9.2, 10.0, 10.5], "optB88-vdW": [8.6, 9.5, 10.1], "RPBE": [8.9, 9.7, 10.3], "range": [0.6, 0.5, 0.4], "range_without_RPBE": [0.6, 0.5, 0.4]}}, "backward": {"rev-vdW-DF2_zero_point_change_to_the_top_eV": 0.07, "rev-vdW-DF2_prefactor_over_the_top_at_300_°C_per_s": "7.8e+12", "log10_rate_constant_per_s": {"rev-vdW-DF2": [0.7, 2.9, 4.4], "r²SCAN+rVV10": [-0.9, 1.5, 3.2], "optB88-vdW": [2.1, 4.0, 5.3], "RPBE": [1.6, 3.6, 5.0], "range": [3.0, 2.5, 2.1], "range_without_RPBE": [3.0, 2.5, 2.1]}}}, "in_rev-vdW-DF2": {"apart": {"cyclo[CCH(O)CH2CH2CCHCH2CH]*": "O to 1 Ru; C to 2 Ru (×2); C to 1 Ru (×2)", "CCHCH2CHCCH2CH2CHO*": "C to 3 Ru (×2); C to 1 Ru (×3); C to 2 Ru; H to 1 Ru (×2); O to 1 Ru"}, "along_the_path": {"before": {"eV_against_the_top_on_the_structures_mesh": -0.47, "parting_C2–C4_Å": 1.52, "bonded": "O to 1 Ru; C to 2 Ru (×2); C to 1 Ru (×2)"}, "top": {"eV_against_the_top_on_the_structures_mesh": 0.0, "parting_C2–C4_Å": 2.0, "bonded": "O to 1 Ru; C to 3 Ru; C to 1 Ru (×2); C to 2 Ru"}, "after": {"eV_against_the_top_on_the_structures_mesh": -0.43, "parting_C2–C4_Å": 2.86, "bonded": "O to 1 Ru; C to 3 Ru; C to 1 Ru (×2); C to 2 Ru"}}, "at_the_top": {"bonds_to_the_slab_Å": {"O1–Ru(s)": [2.01], "C4–Ru(s)": [2.05, 2.07, 2.26], "C5–Ru(s)": [2.19], "C10–Ru(s)": [2.15], "C12–Ru(s)": [2.09, 2.11]}, "own_bonds_Å": {"O1–C2": 1.31, "C4–C5": 1.45, "C5–C7": 1.52, "C7–C10": 1.53, "C10–C12": 1.49, "C12–C13": 1.52, "C2–C16": 1.52, "C13–C16": 1.54}, "bader_charge_e": -1.16, "bader_charges_e": {"O1": -1.08, "C2": 0.71, "C4": -0.47, "C5": -0.12, "C7": 0.05, "C10": -0.14, "C12": -0.29, "C13": 0.05, "C16": 0.04}, "work_function_eV": {"clean": 5.3, "with_it": 4.31}, "d_band_centre_of_the_bonded_atoms_when_clean_eV": -1.46, "largest_move_of_a_slab_atom_Å": 0.11, "wavenumbers_cm-1": "428i 101 123 162 166 244 245 286 315 335 396 407 414 443 477 521 573 640 684 769 791 806 825 857 894 916 926 962 980 1029 1079 1123 1127 1139 1157 1169 1213 1259 1275 1285 1305 1325 1388 1392 1426 2752 2817 2902 2904 2904 2910 2920 2978 3027", "structure_Å": "O1 0.00 0.00 2.03; C2 -0.04 1.15 2.67; H3 0.91 1.46 3.14; C4 -0.04 2.74 1.45; C5 -0.18 3.99 2.16; H6 0.70 4.35 2.72; C7 -1.50 4.41 2.76; H8 -1.57 5.52 2.76; H9 -1.53 4.13 3.84; C10 -2.73 3.83 2.06; H11 -3.66 4.15 2.57; C12 -2.74 2.38 1.70; C13 -2.61 1.31 2.77; H14 -2.74 0.29 2.33; H15 -3.44 1.41 3.50; C16 -1.27 1.35 3.53; H17 -1.26 0.51 4.24; H18 -1.17 2.27 4.12; Ru(s) -0.01 -0.21 0.03; Ru(s) -1.44 2.11 0.09; Ru(s) 1.38 2.13 0.07; Ru(s) -0.02 4.49 0.04; Ru(s) -2.76 4.51 0.02; Ru(s) -4.07 2.12 0.08"}}, "run_times": ["a search for a fragment's poses with the learned potential PET-MAD (82 atoms): 518 s on 16 vCPUs (Intel Xeon).", "a search for a step's saddles with the learned potential PET-MAD (82 atoms): 1,216 s on 16 vCPUs (Intel Xeon).", "rev-vdW-DF2 search for a saddle and its ends in our DFT code, with the learned potential PET-MAD choosing the steps, 2 runs (82 atoms): 361 to 451 s each on 16 vCPUs (AMD EPYC).", "rev-vdW-DF2 relaxation of a slab in our DFT code (64 atoms): 29 s on 16 vCPUs (AMD EPYC).", "rev-vdW-DF2 single point on a slab in our DFT code, with a search for lower electronic states, 3 runs (64 to 82 atoms): 18 to 334 s each on 16 vCPUs (AMD EPYC).", "r²SCAN+rVV10 single point on a slab in our DFT code, with a search for lower electronic states, 2 runs (64 to 82 atoms): 115 to 186 s each on 16 vCPUs (AMD EPYC).", "optB88-vdW single point on a slab in our DFT code, with a search for lower electronic states, 2 runs (64 to 82 atoms): 35 to 179 s each on 16 vCPUs (AMD EPYC, Intel Xeon).", "RPBE single point on a slab in our DFT code, with a search for lower electronic states, 2 runs (64 to 82 atoms): 31 to 60 s each on 16 vCPUs (AMD EPYC).", "searches for saddles and their ends with a learned potential, and not DFT (82 atoms): 16 s on one shared H100.", "rev-vdW-DF2 force constants of an adsorbate by finite differences in our DFT code, 3 runs (82 atoms): 516 to 1,233 s each on 16 vCPUs (AMD EPYC, Intel Xeon)."]}